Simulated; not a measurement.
{"formula": "Pd4Zn5Al", "space_group": "C2/m", "property": "plasma frequency and Fermi velocity", "method": {"name": "r²SCAN", "program": "The DFT code and BoltzTraP2 26.3.1", "known_error": "In our tests on 28 metals, its plasma frequencies missed the measured ones by 13% in the median and were mostly too high, most of all in the magnets Fe and FeSn, at 1.7 and 2.6 times the measured."}, "notes": ["BoltzTraP2 interpolated the bands from 3128 irreducible k-points. The sums over the Fermi surface are at 300 K, without spin–orbit coupling. The plasma frequency is Drude's, unscreened. All electrons are taken to have one mean free path λ, which isn't calculated. Correlations that make electrons heavier are left out."], "values": {"plasma_frequency_eV": 6.95, "rms_fermi_velocity_1e5_m_per_s": 9.68, "resistivity_times_mean_free_path_1e-16_ohm_m2": 10.3, "lowest_plasma_frequency_eV": 6.0, "highest_plasma_frequency_eV": 7.46, "resistivity_times_mean_free_path_along_best_axis_1e-16_ohm_m2": 8.75, "resistivity_times_mean_free_path_along_worst_axis_1e-16_ohm_m2": 13.7}, "structure": {"cell": {"a": 12.783, "b": 4.29, "c": 5.305, "beta": 105.32}, "sites": [["Pd", "4i", 0.1959, 0, 0.799], ["Pd", "4i", 0.4033, 0, 0.6008], ["Zn", "2a", 0, 0, 0], ["Zn", "4i", 0.2028, 0, 0.3032], ["Zn", "4i", 0.3979, 0, 0.0945], ["Al", "2c", 0, 0, 0.5]], "relaxed_in": "r²SCAN", "starting_structure": "a calculated one from the Alexandria database"}, "ground_state": {"method": "r²SCAN", "program": "dft", "energy_above_hull_meV_per_atom": 48, "magnetic_order": "none"}, "notes_on_the_results": {"notes": ["The plasma frequency is 7.46 eV at 8° from [10−1], 7.30 along b and 6.00 at 28° from the normal to the ab plane, with a root mean square of 6.95. On their own k-mesh, these sums have 0.28 states per eV and atom at the Fermi level.", "The resistivity times λ is 8.75 × 10⁻¹⁶ Ω m² at 8° from [10−1], 9.50 along b and 13.7 at 28° from the normal to the ab plane, with a harmonic mean of 10.3."]}, "run_times": {"this_property": ["r²SCAN single point with band energies, 9 runs (10 atoms, 360 k-points): from 10 s (bands at 164 k-points) to 26 s (bands at 1,080 k-points) on 16 vCPUs (AMD EPYC), summing to 2.7 min.", "BoltzTraP2, band interpolation and Boltzmann transport, 4 runs (10 atoms, 5 bands): from 24 s (164 irreducible k-points) to 2.0 min (3,128 irreducible k-points) on 4 vCPUs (AMD EPYC), summing to 3.3 min.", "Together these used 57 vCPU-minutes."]}}